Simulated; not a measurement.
{"material": "amorphous SiO₂/largely crystalline HfO₂ with an oxide layer of 75% Gd and 25% B", "family": "dipole layers between amorphous silica and largely crystalline hafnia", "design": {"dopant": "B", "codopant": "Gd", "share": 75}, "added_cations_1e14_per_cm2": {"B": 1.81, "Gd": 5.44}, "method": "Learned potentials made this structure. NEP89 quenched the two films, and PET-MAD relaxed them, and then, with every mass set to 25 u, melted the middle of the stack at 5000 K, held it at 3200 K for 4.5 ps, cooled it to 1400 K in 9 ps and then to 100 K, and relaxed it. r²SCAN in VASP at 420 eV (PAW, Γ point, dipole correction) then relaxed it for up to 12 steps, towards 0.12 eV/Å. Atoms tagged 0 stayed where the potentials put them, and those tagged 2 moved as one body. A threshold shift is the vacuum step of a blank, which is the same stack with a layer of HfO₂, less this stack's. The learned potential is poor for open 4f shells, so it melted Y in place of Gd, and only the DFT relaxation tells the two apart. There Gd is trivalent, with its 4f electrons held in the core, so their levels are left out of the gap. Our DFT code has no PAW file of Eu, Gd or Yb with 4f in the core, so VASP calculated these cells. The undoped ones are our DFT code's.", "check_against_measurements": "This method missed its check: for six elements, differences between mean shifts were 0.32 V off, where 0.25 was allowed and predicting no change gives 0.44. That supports a large change's direction, and not its size. The other quantities are unchecked. No measured shift was compared for B. Measured with Gd alone, in other stacks: about −0.35 V from a cap of unknown dose, though +0.11 V without the gate's silicon overlayer (Caraveo-Frescas et al., Applied Physics Letters, 2012).", "limits": "There is no silicon channel, gate metal or fixed charge, and the layer was put at the interface by hand. The potentials have no explicit long-range electrostatics. PET-MAD's energies favour large dipoles more than r²SCAN's do, so it probably exaggerates differences between layers. The slab's free faces can set its gap. The melt's height is fixed by an assumed volume for each oxide, which the added thickness mostly repeats.", "note": "This is one small glass. Its step scatters from glass to glass by 0.6 to 1.2 V, depending on the layer, so only the mean of many is a prediction. A state's shares are of its weight inside VASP's PAW spheres, and another division would give other shares.", "zero_of_the_shifts": "The blank only adds HfO₂ to HfO₂, which should shift nothing, yet its vacuum step lies 0.26 ± 0.05 V from that of the stack with no layer, for an unknown cause. So the zero of these shifts is unsure by about that much, and those from the blank were mostly more negative than the measured ones.", "threshold_shift_of_all_cells_V": {"mean": -0.361, "standard_error": 0.087, "cells": 128, "mean_from_the_stack_with_no_layer": -0.096}, "r2SCAN": {"vacuum_step_hafnia_less_silica_eV": -0.78, "slab_gap_eV": 4.322, "highest_filled_state_shares": {"O": 0.94, "Si": 0.0, "Hf": 0.05, "B": 0.0, "Gd": 0.0}, "lowest_empty_state_shares": {"O": 0.16, "Si": 0.0, "Hf": 0.77, "B": 0.0, "Gd": 0.07}, "threshold_shift_V": -0.609, "largest_force_left_eV_per_angstrom": 0.141, "dopants": {"B": {"effective_coordination_number": 2.97, "oxygen_bond_angstrom": 1.376, "share_of_its_oxygens_on_Si": 0.5, "share_of_its_oxygens_on_Hf": 0.67}, "Gd": {"effective_coordination_number": 5.48, "oxygen_bond_angstrom": 2.288, "share_of_its_oxygens_on_Si": 0.35, "share_of_its_oxygens_on_Hf": 0.73}}, "Si_O_Si_bridges": 42, "oxygens_on_one_Si": 12, "O_O_bonds": 0}, "structure_from_the_learned_potentials": {"cell_angstrom": [10.5, 10.5, 29.0], "elements": "O O O Si O O Si Si O O O O O O Si O O Si Si O O O Si O O Si Si Si Si O O O Si Si O O O O O O O O O Si O Si O O O O O O Si Si Si O Si O Si O Si O O Si O Si Si O O O O O O O Hf O O O Hf O O O Hf O O O O Hf Hf Hf O Hf Hf Hf O Hf Hf O Hf O Hf Hf O O O Hf Hf O O O O O Hf O O O Hf O O O Hf Hf O Hf O Hf Hf O O O O O O O O O Hf O O O O O O O O B Gd O O Gd Gd O O Gd O O O O B O O Gd Gd O", "tags": "00101011101100111000011000001111010101111000110011001100011111110000110021212221121112122211212111211121221221111212221222212111111222112222121211111111111111111111", "positions_angstrom": [[1.993, 1.491, 8.966], [4.124, 2.274, 7.569], [1.027, 9.385, 12.528], [9.264, 4.665, 6.044], [7.856, 0.706, 10.52], [5.684, 2.677, 5.537], [4.352, 9.867, 9.634], [5.436, 7.397, 11.08], [8.872, 2.616, 9.362], [8.797, 4.752, 7.599], [6.588, 9.415, 14.323], [1.505, 5.896, 9.895], [2.145, 7.383, 8.029], [10.11, 0.345, 8.721], [7.574, 5.843, 12.136], [7.88, 7.088, 13.187], [3.68, 3.212, 9.911], [0.971, 0.713, 7.958], [4.201, 2.12, 5.963], [4.209, 0.537, 5.601], [8.827, 8.846, 6.054], [4.328, 4.599, 15.707], [8.548, 0.774, 9.088], [0.707, 1.694, 6.675], [6.186, 9.282, 6.034], [2.077, 8.446, 6.796], [9.853, 7.606, 6.364], [4.667, 9.713, 6.422], [4.207, 2.161, 11.085], [0.692, 7.608, 15.052], [6.928, 4.256, 9.756], [6.855, 6.642, 10.911], [0.854, 7.152, 8.993], [10.045, 4.446, 12.744], [7.365, 2.613, 7.668], [6.735, 4.626, 12.765], [4.688, 10.034, 8.01], [2.879, 9.455, 10.311], [2.335, 7.367, 11.889], [0.595, 8.298, 10.127], [2.937, 2.109, 12.147], [10.065, 7.369, 7.99], [2.804, 2.816, 5.39], [7.881, 3.848, 8.586], [4.598, 0.809, 10.309], [0.647, 5.956, 14.997], [1.689, 9.894, 7.401], [1.978, 3.761, 7.667], [2.909, 4.812, 11.968], [5.359, 7.738, 12.724], [3.549, 8.567, 6.121], [7.71, 10.076, 8.057], [0.75, 9.162, 14.14], [2.74, 6.075, 10.991], [2.926, 2.761, 8.536], [8.186, 3.61, 5.371], [1.425, 3.113, 6.282], [5.384, 8.766, 10.225], [2.264, 3.503, 12.642], [2.198, 9.495, 14.83], [6.585, 7.855, 13.853], [0.711, 3.469, 12.182], [9.186, 3.537, 13.718], [1.725, 8.715, 11.219], [9.304, 6.249, 5.628], [7.235, 2.443, 6.046], [7.643, 9.903, 6.447], [7.726, 0.898, 5.755], [9.006, 5.097, 11.654], [4.244, 6.44, 10.504], [0.268, 4.088, 5.711], [0.856, 7.983, 5.812], [8.174, 4.884, 23.576], [6.732, 10.316, 17.533], [1.63, 3.131, 23.2], [9.176, 1.434, 19.853], [8.172, 1.384, 23.572], [0.159, 10.132, 21.815], [9.545, 8.381, 22.101], [4.074, 10.232, 18.01], [1.173, 3.305, 17.948], [0.157, 3.133, 21.813], [7.882, 10.177, 19.396], [7.172, 4.787, 15.65], [9.249, 4.872, 19.954], [2.882, 10.139, 21.617], [4.035, 8.335, 19.929], [1.631, 10.132, 23.202], [1.631, 6.63, 23.196], [6.882, 6.632, 23.204], [4.023, 1.395, 19.947], [2.548, 3.056, 19.489], [4.297, 8.384, 22.099], [2.757, 10.07, 19.504], [2.925, 8.384, 23.568], [0.004, 8.323, 18.459], [5.108, 4.778, 18.183], [1.454, 8.363, 19.878], [6.878, 3.131, 23.201], [9.698, 1.646, 16.024], [7.759, 3.148, 19.464], [7.866, 6.594, 19.539], [0.482, 1.383, 23.628], [6.648, 4.949, 19.644], [2.925, 4.881, 23.567], [9.545, 1.382, 22.101], [0.034, 4.952, 18.28], [5.734, 8.386, 23.629], [5.407, 3.131, 21.811], [4.868, 1.436, 15.833], [9.337, 9.942, 17.879], [10.267, 5.057, 15.995], [5.221, 1.425, 18.012], [2.883, 6.634, 21.613], [2.274, 5.767, 15.347], [5.409, 6.634, 21.814], [4.292, 1.381, 22.101], [0.484, 4.885, 23.626], [9.244, 6.709, 18.083], [8.133, 10.132, 21.618], [6.88, 10.132, 23.201], [9.543, 4.882, 22.101], [8.175, 8.382, 23.574], [8.763, 3.352, 15.691], [0.484, 8.379, 23.627], [2.644, 6.652, 19.544], [2.452, 7.908, 16.375], [9.033, 3.454, 17.849], [9.264, 8.429, 20.039], [1.561, 1.198, 19.462], [6.505, 6.27, 17.436], [8.131, 6.632, 21.618], [0.159, 6.631, 21.807], [5.733, 4.882, 23.626], [6.683, 1.355, 19.567], [1.474, 4.973, 19.749], [4.296, 4.882, 22.097], [5.731, 1.381, 23.627], [2.878, 3.128, 21.614], [2.924, 1.384, 23.576], [4.015, 4.925, 19.908], [8.129, 3.136, 21.617], [6.859, 8.343, 19.465], [5.411, 10.133, 21.808], [9.85, 9.734, 14.553], [6.74, 6.008, 16.079], [5.322, 8.401, 17.952], [5.45, 2.469, 12.08], [1.633, 9.313, 17.548], [5.701, 3.336, 14.425], [8.186, 0.073, 15.661], [6.389, 3.192, 17.856], [4.271, 8.476, 15.969], [10.452, 1.495, 18.034], [3.895, 3.113, 18.023], [1.253, 6.718, 17.792], [7.353, 2.096, 15.006], [3.815, 6.631, 17.845], [3.126, 4.657, 15.137], [0.323, 5.665, 13.461], [2.682, 3.669, 14.234], [7.547, 2.789, 11.282], [4.394, 10.208, 14.784], [6.385, 7.02, 15.237]]}, "structure_after_r2SCAN": {"cell_angstrom": [10.5, 10.5, 29.0], "elements": "O O O Si O O Si Si O O O O O O Si O O Si Si O O O Si O O Si Si Si Si O O O Si Si O O O O O O O O O Si O Si O O O O O O Si Si Si O Si O Si O Si O O Si O Si Si O O O O O O O Hf O O O Hf O O O Hf O O O O Hf Hf Hf O Hf Hf Hf O Hf Hf O Hf O Hf Hf O O O Hf Hf O O O O O Hf O O O Hf O O O Hf Hf O Hf O Hf Hf O O O O O O O O O Hf O O O O O O O O B Gd O O Gd Gd O O Gd O O O O B O O Gd Gd O", "tags": "00101011101100111000011000001111010101111000110011001100011111110000110021212221121112122211212111211121221221111212221222212111111222112222121211111111111111111111", "positions_angstrom": [[1.993, 1.491, 8.966], [4.124, 2.274, 7.569], [0.979, 9.709, 12.168], [9.264, 4.665, 6.044], [7.898, 0.691, 10.557], [5.684, 2.677, 5.537], [4.368, 10.001, 9.595], [5.483, 7.491, 10.817], [8.887, 2.609, 9.349], [8.797, 4.752, 7.599], [6.546, 9.78, 13.634], [1.516, 5.944, 9.937], [2.145, 7.383, 8.029], [10.11, 0.345, 8.721], [7.687, 6.091, 11.677], [7.985, 7.395, 12.685], [3.652, 3.325, 9.87], [0.971, 0.713, 7.958], [4.201, 2.12, 5.963], [4.209, 0.537, 5.601], [8.827, 8.846, 6.054], [4.275, 5.084, 15.358], [8.555, 0.764, 9.11], [0.707, 1.694, 6.675], [6.186, 9.282, 6.034], [2.077, 8.446, 6.796], [9.853, 7.606, 6.364], [4.667, 9.713, 6.422], [4.261, 2.323, 11.016], [0.651, 8.002, 14.527], [6.945, 4.25, 9.766], [6.894, 6.81, 10.451], [0.854, 7.152, 8.993], [10.195, 4.774, 12.156], [7.365, 2.613, 7.668], [6.888, 4.92, 12.426], [4.688, 10.034, 8.01], [2.879, 9.598, 10.148], [2.437, 7.589, 11.773], [0.593, 8.347, 10.041], [3.04, 2.291, 12.158], [10.065, 7.369, 7.99], [2.804, 2.816, 5.39], [7.881, 3.848, 8.586], [4.598, 0.934, 10.301], [0.622, 6.358, 14.458], [1.689, 9.894, 7.401], [1.978, 3.761, 7.667], [3.153, 5.024, 11.912], [5.425, 7.678, 12.465], [3.549, 8.567, 6.121], [7.71, 10.076, 8.057], [0.65, 9.578, 13.754], [2.826, 6.254, 10.909], [2.926, 2.761, 8.536], [8.186, 3.61, 5.371], [1.425, 3.113, 6.282], [5.422, 8.967, 10.204], [2.34, 3.737, 12.477], [2.079, 9.991, 14.418], [6.709, 8.176, 13.388], [0.907, 3.769, 11.732], [9.313, 3.825, 13.086], [1.738, 8.872, 11.038], [9.304, 6.249, 5.628], [7.235, 2.443, 6.046], [7.643, 9.903, 6.447], [7.726, 0.898, 5.755], [9.143, 5.452, 11.117], [4.244, 6.613, 10.228], [0.268, 4.088, 5.711], [0.856, 7.983, 5.812], [8.012, 5.289, 22.906], [6.604, 10.726, 16.954], [1.468, 3.536, 22.53], [9.044, 1.828, 19.206], [8.01, 1.79, 22.902], [-0.004, 10.538, 21.145], [9.383, 8.787, 21.431], [3.927, 10.631, 17.324], [1.064, 3.731, 17.31], [-0.006, 3.539, 21.143], [7.762, 10.565, 18.778], [7.196, 5.236, 15.162], [9.095, 5.267, 19.296], [2.719, 10.544, 20.947], [3.886, 8.762, 19.275], [1.469, 10.537, 22.532], [1.469, 7.036, 22.526], [6.719, 7.037, 22.534], [3.91, 1.776, 19.294], [2.409, 3.467, 18.847], [4.135, 8.789, 21.428], [2.618, 10.451, 18.844], [2.763, 8.789, 22.898], [-0.146, 8.714, 17.83], [4.978, 5.141, 17.569], [1.301, 8.753, 19.258], [6.716, 3.537, 22.531], [9.621, 2.055, 15.358], [7.635, 3.533, 18.814], [7.699, 6.954, 18.889], [0.32, 1.788, 22.958], [6.507, 5.283, 19.052], [2.763, 5.287, 22.896], [9.382, 1.787, 21.431], [-0.097, 5.354, 17.669], [5.572, 8.791, 22.959], [5.245, 3.536, 21.14], [4.887, 1.81, 15.241], [9.184, 10.322, 17.242], [10.19, 5.444, 15.387], [5.092, 1.806, 17.446], [2.721, 7.039, 20.942], [2.224, 6.197, 14.894], [5.247, 7.039, 21.144], [4.13, 1.787, 21.431], [0.322, 5.29, 22.956], [9.1, 7.097, 17.45], [7.97, 10.538, 20.947], [6.718, 10.538, 22.53], [9.381, 5.288, 21.431], [8.013, 8.787, 22.904], [8.762, 3.769, 15.055], [0.322, 8.785, 22.957], [2.483, 7.069, 18.906], [2.407, 8.338, 15.83], [8.925, 3.834, 17.198], [9.132, 8.843, 19.386], [1.469, 1.617, 18.845], [6.409, 6.63, 16.966], [7.969, 7.038, 20.948], [-0.003, 7.037, 21.137], [5.571, 5.287, 22.955], [6.561, 1.758, 18.946], [1.321, 5.384, 19.12], [4.134, 5.287, 21.426], [5.569, 1.787, 22.957], [2.716, 3.533, 20.943], [2.762, 1.789, 22.906], [3.854, 5.334, 19.241], [7.967, 3.541, 20.946], [6.75, 8.736, 18.856], [5.249, 10.538, 21.138], [9.724, 10.093, 14.118], [6.844, 6.454, 15.646], [5.251, 8.812, 17.283], [5.505, 2.672, 11.957], [1.504, 9.728, 16.998], [5.612, 3.75, 14.032], [8.006, 0.485, 15.077], [6.256, 3.571, 17.203], [4.209, 8.836, 15.24], [10.369, 1.851, 17.387], [3.774, 3.48, 17.407], [1.105, 7.124, 17.184], [7.372, 2.547, 14.256], [3.654, 7.118, 17.213], [3.046, 5.067, 14.83], [0.427, 5.994, 12.92], [2.552, 3.977, 14.089], [7.7, 2.814, 11.386], [4.316, 10.64, 14.093], [6.741, 7.618, 14.929]]}, "run_times": ["melt and quench of 2 cells with the learned potential PET-MAD, 64 runs (164 atoms): 2,567 to 9,556 s each on 4 vCPUs (AMD EPYC, Intel Xeon).", "r²SCAN relaxation in VASP, 128 runs (164 atoms): 756 to 5,720 s each on 16 vCPUs (AMD EPYC, Intel Xeon).", "HSE06 single point in VASP, 4 runs (164 atoms): 1,456 to 2,248 s each on 16 vCPUs (AMD EPYC, Intel Xeon)."]}